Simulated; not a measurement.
{"formula": "Co7NiSi16", "space_group": "Fm-3m", "property": "barrier to an atom's migration", "of": {"atom": "Si", "mechanism": "interstitial", "path": "the easiest"}, "method": {"name": "r²SCAN in a supercell, on paths from nudged elastic bands in the learned potential PET-MAD", "program": "The DFT code, with UPET 0.3.1 and ASE 3.30 for the paths"}, "notes": ["The barrier is the least energy, above the lowest form of one isolated interstitial, at which the hops that were found join into an endless path. The energy to make the interstitial, its binding to other defects, and zero-point motion are left out.", "The supercell has 96 atoms and repeats every 10.6 Å, with the crystal's lattice held. The interstitial is neutral, since the crystal is a metal.", "The potential's own values, the hops' lengths and the size corrections come from structures that the learned potential PET-MAD relaxed and DFT didn't. The potential was trained on r²SCAN.", "Each energy has its own size correction, for the strain between the defect and its periodic copies, which the potential finds in a cell of 192 atoms.", "Fixed settings of the search for hops, unless a run says otherwise: BFGS relaxes the defect's forms to 0.015 eV/Å or for 150 steps, whichever comes first. A band starts with 5 to 9 images between its ends, and has springs of 1 eV/Å² and the improved tangent. FIRE moves it to 0.3 eV/Å or for 25 steps, and then, with its top image climbing and looser limits for the others, to 0.04 eV/Å or for 80 steps. A band that passes a resting place is split there. A top image that hasn't settled is then moved on its own, by BFGS. A hop is given up if its ends relax to other places, if over 0.12 eV/Å is left on its top image, or if an atom jumps over 2.2 Å between images. In a larger cell BFGS relaxes each form and saddle to 0.01 eV/Å or for 110 steps, with a saddle kept from moving along its band. Any band still running 120 minutes into the search is stopped, and so is any relaxation at 180 minutes.", "Fixed settings of DFT's correction of a hop: it takes up to 10 quasi-Newton steps, which start from the potential's force constants and move no atom over 0.2 Å. They end once the next is predicted to change the energy by under 0.02 eV, or 0.06 after the last that is allowed, and that change is added. A saddle whose first forces reach 0.15 eV/Å (rms) is also tested by a step off it, if any step is left."], "caution": "Some of these results are doubtful; see the notes after them.", "structure": {"cell": {"a": 10.639}, "sites": [["Co", "4a", 0, 0, 0], ["Co", "24d", 0, 0.25, 0.25], ["Ni", "4b", 0.5, 0.5, 0.5], ["Si", "32f", 0.1248, 0.1248, 0.1248], ["Si", "32f", 0.3737, 0.3737, 0.3737]], "relaxed_in": "r²SCAN", "starting_structure": "an ordered model of a disordered alloy, made by putting other elements into a structure from the Materials Project or the Crystallography Open Database and relaxing it with the learned potential PET-OMat"}, "values": {"barrier_eV": 1.91, "path_crosses_the_crystal": "in all three directions", "hops_calculated_in_DFT": [{"between": "form B and form B", "atoms_move_by_Å": [2.21, 2.21], "saddle_above_the_lowest_form_eV": 1.89}, {"between": "form A and form B", "atoms_move_by_Å": [2.41, 2.27], "saddle_above_the_lowest_form_eV": 1.91}, {"between": "form A and form B", "atoms_move_by_Å": [2.29, 2.22], "saddle_above_the_lowest_form_eV": 2.0}, {"between": "form B and form B", "atoms_move_by_Å": [2.4, 2.4], "saddle_above_the_lowest_form_eV": 2.16}], "energy_above_the_lowest_form_eV": {"form A": 0.0, "form B": 0.05}, "neighbours_of_the_atom_that_moves_farthest": {"at_the_limiting_saddle": "1 Ni at 2.13 Å, 3 Si at 2.18 to 2.30 Å and 2 Co at 2.24 Å", "nearest_other_atom_there": "Si at 2.62 Å", "nearest_Ni_there_had_they_not_moved": "1.99 Å", "nearest_Ni_when_it_is_on_its_lattice_site": "1 at 2.33 Å"}, "size_correction_in_the_barrier_eV": -0.06, "by_the_learned_potential_alone": {"barrier_eV": 1.64, "energies_along_the_limiting_hop_without_size_correction_eV": [0.0, 0.42, 1.39, 1.69, 1.33, 0.43, 0.06], "limiting_hop_bows_by_Å": 0.2}}, "ground_state": {"method": "r²SCAN", "program": "dft", "energy_above_hull_meV_per_atom": 0, "magnetic_order": "none"}, "notes_on_the_results": {"notes": ["As the potential relaxes it, without DFT, the interstitial can rest in several forms. Form A is at (0.25, 0.25, 0.25), with 8 Si at 2.47 Å and 6 Co at 2.57 Å. Form B, which is 0.04 eV higher, is at (0.24, 0.50, 0.50), with 5 Co at 2.40 to 2.57 Å and 8 Si at 2.41 to 2.54 Å.", "On the potential's interstitial and saddle, r²SCAN found forces of 0.13 eV/Å (rms). Relaxing them in r²SCAN moved atoms by up to 0.07 Å. That took 1 step for the interstitial and 1 step for the saddle.", "In the supercell the potential has 1.69 eV for the saddle that limits its own easiest path, and on the same structures, with no atom moved, a second potential, PET-OMat, has 1.65 eV.", "The search follows a limited number of forms and hops, and can miss a lower path. Of 7 candidate hops, 5 were followed to a saddle, and 1 of those proved to be several hops in a row."]}, "run_times": {"this_property": ["The learned potential PET-MAD, relaxations and nudged elastic bands for an interstitial's hops (97 atoms, at least 5 paths, minima and saddles relaxed again with 193 atoms): 23 min on 16 vCPUs (AMD EPYC).", "The learned potential PET-MAD, finite-difference Hessian to precondition DFT's steps, 6 runs (97 atoms): 1.8 to 2.5 min each on 4 vCPUs (AMD EPYC), summing to 13 min.", "r²SCAN single point, 12 runs (97 atoms, 54 k-points): 60 s to 3.1 min each on 16 vCPUs (AMD EPYC), summing to 24 min.", "Together these used 14 vCPU-hours."]}}